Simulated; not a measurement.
{"formula": "Sc4MgRh3", "space_group": "P4/mmm", "property": "plasma frequency and Fermi velocity", "method": {"name": "r²SCAN", "program": "The DFT code and BoltzTraP2 26.3.1", "known_error": "In our tests on 28 metals, its plasma frequencies missed the measured ones by 13% in the median and were mostly too high, most of all in the magnets Fe and FeSn, at 1.7 and 2.6 times the measured."}, "notes": ["BoltzTraP2 interpolated the bands from 904 irreducible k-points. The sums over the Fermi surface are at 300 K, without spin–orbit coupling. The plasma frequency is Drude's, unscreened. All electrons are taken to have one mean free path λ, which isn't calculated. Correlations that make electrons heavier are left out."], "structure": {"cell": {"a": 4.602, "c": 6.686}, "sites": [["Sc", "4i", 0, 0.5, 0.2632], ["Mg", "1a", 0, 0, 0], ["Rh", "1b", 0, 0, 0.5], ["Rh", "1c", 0.5, 0.5, 0], ["Rh", "1d", 0.5, 0.5, 0.5]], "relaxed_in": "r²SCAN", "starting_structure": "a calculated one from the Alexandria database"}, "values": {"plasma_frequency_eV": 3.86, "rms_fermi_velocity_1e5_m_per_s": 3.71, "resistivity_times_mean_free_path_1e-16_ohm_m2": 13.1, "lowest_plasma_frequency_eV": 3.7, "highest_plasma_frequency_eV": 4.16, "resistivity_times_mean_free_path_along_best_axis_1e-16_ohm_m2": 11.7, "resistivity_times_mean_free_path_along_worst_axis_1e-16_ohm_m2": 13.9}, "ground_state": {"method": "r²SCAN", "program": "dft", "energy_above_hull_meV_per_atom": 64, "magnetic_order": "none"}, "notes_on_the_results": {"notes": ["The plasma frequency is 3.70 eV in the ab plane and 4.16 along c, with a root mean square of 3.86. On their own k-mesh, these sums have 0.73 states per eV and atom at the Fermi level.", "The resistivity times λ is 13.9 × 10⁻¹⁶ Ω m² in the ab plane and 11.7 along c, with a harmonic mean of 13.1."]}, "run_times": {"this_property": ["r²SCAN single point with band energies, 2 runs (8 atoms, 288 k-points): 13 s (bands at 60 k-points) and 16 s (bands at 144 k-points) on 4 vCPUs (AMD EPYC).", "r²SCAN single point with band energies, 5 runs (8 atoms, 288 k-points): from 7 s (bands at 356 k-points) to 15 s (bands at 904 k-points) on 16 vCPUs (AMD EPYC), summing to 58 s.", "BoltzTraP2, band interpolation and Boltzmann transport, 4 runs (8 atoms, 7 bands): from 4 s (60 irreducible k-points) to 11 s (904 irreducible k-points) on 4 vCPUs (AMD EPYC), summing to 26 s.", "Together these used 19 vCPU-minutes."]}}